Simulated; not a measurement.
{"formula": "RbOs2O6", "space_group": "Fd-3m", "property": "sound speeds, the Debye temperature, and rough estimates of the thermal conductivity", "method": {"name": "Christoffel's equation for sound, starting from the crystal as relaxed in BEEF-vdW", "program": "VASP 6.6.1", "run_in": "BEEF-vdW", "by_quantity": ["Debye temperature, longitudinal speed of sound, transverse speed of sound: BEEF-vdW, from the elastic constants"], "in_general": "The elastic constants, from strained cells in the ground state's own method, give the speeds and the Debye temperature. Cahill's model gives the conductivity of a glass, and Slack's formula a rough one for the crystal, with no scattering calculated and the anharmonicity guessed from Poisson's ratio. In our test on 51 measured crystals, with r²SCAN's elastic constants, Slack's was typically off by a factor of 2.6, either way. The ground state's own program gives the stresses. Our own scripts fit the elastic constants to them, and apply the published formulas."}, "structure": {"origin_choice": 2, "cell": {"a": 10.244}, "sites": [["Rb", "8a", 0.125, 0.125, 0.125], ["Os", "16d", 0.5, 0.5, 0.5], ["O", "48f", 0.435, 0.125, 0.125]], "relaxed_in": "BEEF-vdW", "starting_structure": "a measured one from the Crystallography Open Database"}, "values": {"longitudinal_sound_speed_of_a_polycrystal_in_km/s": 5.84, "shear_sound_speed_of_a_polycrystal_in_km/s": 3.41, "Debye_mean_of_the_sound_speeds_in_km/s": 3.78, "highest_sound_speed_in_any_direction_in_km/s": 5.99, "lowest_sound_speed_in_any_direction_in_km/s": 3.14, "acoustic_impedance_of_a_polycrystal_in_MRayl": 40.5, "Debye_temperature_from_the_elastic_constants_in_K": 457, "least_lattice_thermal_conductivity_at_300_K_by_Cahill's_model_in_W/(m_K)": 1.01, "lattice_thermal_conductivity_at_300_K_by_Slack's_formula_in_W/(m_K)": null}, "notes_on_the_results": {"notes": ["Sound, from the elastic constants by VASP's BEEF-vdW: in a polycrystal 5.84 km/s lengthwise and 3.41 in shear, from a bulk modulus of 129 GPa, a shear modulus of 80.8 GPa and a density of 6.94 g/cm³. Its acoustic impedance is 40.5 MRayl.", "The three waves' speeds in km/s are 5.63, 3.61 and 3.61 along a. Over all directions they range from 3.14 to 5.99.", "Debye temperature: 457 K, from a mean speed of 3.78 km/s, which is over the single crystal's directions and weights the slowest waves most.", "Cahill's model gives 1.01 W/(m K) at 300 K for the conductivity that its lattice would have as a glass, which is roughly the least that it could have.", "In BEEF-vdW it is a metal, whose electrons carry and scatter heat, so Slack's estimate is left out."]}, "run_times": {"this_calculation": ["The learned potential PET-OMat, finite-difference Hessian to precondition DFT's relaxation, 2 runs (18 atoms): 10 to 11 s each on 4 vCPUs (AMD EPYC).", "VASP, BEEF-vdW relaxation in a fixed cell for the elastic constants, 2 runs (18 atoms, 8×8×8 k-mesh, 4 steps): 15 to 24 min each on 32 vCPUs (AMD EPYC).", "Together these used 21 vCPU-hours."]}}